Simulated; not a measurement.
{"formula": "TiNiSn", "space_group": "F-43m", "property": "surface energy and band edges", "of": {"face": "(1 1 1)", "terminations": ["Sn, with Ni at 0.85 Å beneath it as cut", "Ti, with Ni at 0.85 Å beneath it as cut"]}, "method": {"name": "r²SCAN on a slab, with HSE06 for the band edges that are marked so", "program": "dft", "known_error": "In our tests on ten faces, ionisation energies were on average 0.4 eV off in HSE06 and 0.8 in r²SCAN, and up to 1.1 and 1.7 too low (MgO), and seven faces' affinities 0.3 and 0.4 eV off on average, and up to 0.9 and 1.2; the surface energy is untested."}, "notes": ["The slab has no spin, so any moment that Ni would take up at the face is left out.", "The cut breaks 19.9 Ti–Sn (2.95 Å), 6.6 Ni–Sn (2.56 Å) and 6.6 Ti–Ni (2.56 Å) bonds per nm², for the two new faces together.", "The slab's two sides differ, so its energy and stress are their means, and any pair of numbers is in the order of the terminations.", "The slab is bare and stoichiometric. A learned potential (PET-OMat) chose its cut and starting positions, from which r²SCAN relaxed it, with its middle held. A reconstruction may have been missed.", "The values leave out spin–orbit coupling.", "The remaining notes are on the crystal's structure and ground state.", "In an intermetallic compound, boride, carbide or silicide of a transition metal, the gap in r²SCAN can be too wide as well as too narrow."], "caution": "The crystal's structure or ground state is in some doubt; see the notes after the results.", "values": {"mean_surface_energy_J_per_m2": 1.86, "ionisation_energy_eV": [4.41, 3.81], "electron_affinity_eV": [3.86, 3.26], "ionisation_energy_hse06_eV": [4.34, 3.99], "electron_affinity_hse06_eV": [3.74, 3.39], "mean_tensile_surface_stress_averaged_over_directions_N_per_m": 0.5, "outer_atoms_move_out_from_slab_middle_A": [{"Sn": -0.19}, {"Ti": -0.14}]}, "structure": {"cell": {"a": 5.905}, "sites": [["Ti", "4a", 0, 0, 0], ["Ni", "4c", 0.25, 0.25, 0.25], ["Sn", "4b", 0.5, 0.5, 0.5]], "relaxed_in": "r²SCAN", "starting_structure": "a calculated one from the Materials Project", "slab": {"atoms": 21, "thickness_A": 23.9, "surface_cell": {"a": 4.18, "b": 4.18, "gamma": 120.0}}}, "ground_state": {"method": "r²SCAN", "program": "dft", "energy_above_hull_meV_per_atom": 0, "magnetic_order": "none"}, "notes_on_the_results": {"notes": ["The remaining notes are on the crystal's structure and ground state.", "Learned potentials relaxed some other structures of this formula and put them higher, and DFT didn't calculate them, so one may still be lower."]}, "run_times": {"this_property": ["The learned potential PET-OMat, first guess at the structure, which DFT may not use (3 atoms): 13 s on 4 vCPUs (AMD EPYC).", "The learned potential PET-OMat, screening and relaxations of candidate slabs, 3 runs (at most 128 atoms): from 25 s (1 face) to 74 s (7 faces) on 16 vCPUs, summing to 2.1 min.", "r²SCAN single point, 14 runs: from 9 s (3 atoms, 490 k-points) to 77 s (21 atoms, 35 k-points, cell with vacuum) on 4 vCPUs, summing to 8.8 min.", "r²SCAN single point, 6 runs (cell with vacuum): from 18 s (15 atoms, 169 k-points) to 1.9 min (42 atoms, 100 k-points) on 16 vCPUs (AMD EPYC), summing to 4.8 min.", "r²SCAN relaxation in a fixed cell (15 atoms, 36 k-points, cell with vacuum, 4 steps): 41 s on 4 vCPUs (Intel Xeon Platinum 8259CL).", "r²SCAN relaxation in a fixed cell, 9 runs (cell with vacuum): from 13 s (15 atoms, 36 k-points, 4 steps) to 52 s (42 atoms, 49 k-points, 2 steps) on 16 vCPUs (AMD EPYC), summing to 4.0 min.", "r²SCAN single point with band energies, 3 runs (cell with vacuum): from 23 s (21 atoms, 49 k-points, bands at 16 k-points) to 98 s (42 atoms, 100 k-points, bands at 28 k-points) on 16 vCPUs (AMD EPYC), summing to 3.3 min.", "r²SCAN single point with band energies (3 atoms, 7×7×7 k-mesh, bands at 1 k-point): 5 s on 4 vCPUs (AMD EPYC).", "HSE06 single point with band energies (3 atoms, 7×7×7 k-mesh, bands at 4 k-points): 9 s on 16 vCPUs (AMD EPYC).", "HSE06 single point, 4 runs (cell with vacuum): from 2.9 min (15 atoms, 16 k-points) to 38 min (30 atoms, 16 k-points) on 16 vCPUs, summing to 56 min.", "Together these used 19 vCPU-hours.", "These runs were for 4 cuts of its faces together."]}}